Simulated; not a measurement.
{"formula": "BPO4", "space_group": "I-4", "property": "the band gap in LAK, TASK, mTASK or HLE17, semilocal stand-ins for a hybrid", "method": {"name": "a meta-GGA made for gaps, starting from the crystal as relaxed in r²SCAN", "program": "VASP 6.6.1", "settings": {"functional": "LAK"}, "run_in": "LAK", "in_general": "Each meta-GGA is self-consistent on the ground state's structure and magnetic order, without spin–orbit coupling. In our tests against measured gaps, mean errors for s–p semiconductors and wide-gap insulators were: TASK +0.1 and −0.5 eV, mTASK +0.4 and +0.5, LAK −0.2 and −2.4, HLE17 −0.3 and −1.7, and r²SCAN −0.6 and −2.5. All were low for oxides with empty d shells, and TASK averaged −0.7 in oxides and fluorides. VASP gives the levels, and our own scripts find the band edges. Any check in GPAW calls Libxc through a wrapper of our own for LAK and HLE17, and makes some of its PAW files afresh."}, "values": {"band_gap_in_LAK_in_eV": 8.18, "excess_of_the_least_direct_gap_over_the_band_gap_in_LAK_in_eV": 0.22}, "structure": {"cell": {"a": 4.352, "c": 6.659}, "sites": [["B", "2a", 0, 0, 0], ["P", "2c", 0, 0.5, 0.25], ["O", "8g", 0.1387, 0.2414, 0.1231]], "relaxed_in": "r²SCAN", "starting_structure": "a measured one from the Crystallography Open Database"}, "notes_on_the_results": {"notes": ["Band gap in LAK, by VASP, on the structure that r²SCAN gave: 8.18 eV, indirect, from the zone-boundary point k = (0, 0, 1) to Γ. The least direct gap is 8.40 eV, at Γ. Here k is in the reciprocal axes of the conventional cell.", "Band gap in r²SCAN itself, by our DFT code in the ground state: 8.26 eV, indirect, from the zone-boundary point k = (0, 0, 1) to Γ."]}, "run_times": {"this_calculation": ["VASP, LAK ground state and band-edge search (6 atoms, 144 k-points): 55 s on 16 vCPUs (AMD EPYC)."]}}